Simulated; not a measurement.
{"formula": "KB3O5", "space_group": "C2/c", "property": "Seebeck coefficient against doping and temperature", "of": {"carriers": "electrons"}, "method": {"name": "Boltzmann equation at a constant relaxation time, on HSE06's bands with spin–orbit coupling, as our own script fitted them to its levels and r²SCAN's", "program": "The DFT code and BoltzTraP2 26.3.1", "known_error": "In our only tests with gaps over 1 eV in r²SCAN, on three oxides and TiCoSb, whose gaps reach 2.2 eV, it fell short of all 14 measured coefficients, typically by a third. Our checks add no k-points between the lines that a note describes, so a value can occasionally be off by several times what they show, above all where many bands cross near an edge, as in a supercell."}, "notes": ["Each mass is that of one parabolic band with as many electrons and the same conductivity or Seebeck coefficient.", "The values without an axis are for grains of all orientations side by side. In so low a symmetry the axes are the conductivity's principal ones, which are found anew at each doping and temperature.", "While one sign of carrier conducts, the coefficient depends on how the relaxation time changes with energy, and not on its length. The second set of values has scattering in proportion to the density of states, which in doped crystals missed measurements by more, nearly always falling short, and sometimes had the wrong sign.", "The highest power factor is sought among the dopings of 10¹⁷ to 10²¹ per cm³ that give the coefficient the carriers' own sign, and leave the Fermi level within 0.5 eV of the gap.", "Doping only moves the Fermi level in the static crystal's bands, which is crude at 10²¹ per cm³. Phonon drag and polarons are left out, and whether the crystal can be so doped or so heated isn't calculated.", "The remaining notes are on the crystal's structure and ground state.", "The gap in r²SCAN is typically 20 to 30% too narrow, by our tests."], "structure": {"cell": {"a": 9.624, "b": 8.777, "c": 9.083, "beta": 104.3}, "sites": [["K", "8f", 0.0796, 0.1622, 0.4426], ["B", "8f", 0.0762, 0.4584, 0.9358], ["B", "8f", 0.1738, 0.2426, 0.8178], ["B", "8f", 0.2078, 0.4981, 0.2394], ["O", "8f", 0.0811, 0.4857, 0.1013], ["O", "8f", 0.0867, 0.2981, 0.9052], ["O", "8f", 0.166, 0.4473, 0.3737], ["O", "8f", 0.1761, 0.0886, 0.7955], ["O", "8f", 0.2478, 0.1594, 0.247]], "relaxed_in": "r²SCAN", "starting_structure": "a calculated one from the Materials Project"}, "values": {"net_doping_per_cm3": [1e+18, 1e+19, 1e+20, 1e+21], "seebeck_coefficient_microvolt_per_K": {"300 K": [-439, -246, -88, -21], "600 K": [-530, -333, -152, -39], "900 K": [-583, -385, -197, -55]}, "seebeck_coefficient_with_scattering_by_density_of_states_microvolt_per_K": {"300 K": [-393, -202, -58, -5], "600 K": [-480, -285, -110, -9], "900 K": [-531, -334, -148, -14]}, "seebeck_coefficient_by_axis_microvolt_per_K": {"best conducting": {"300 K": [-439, -246, -88, -22], "600 K": [-530, -334, -152, -40], "900 K": [-584, -386, -197, -56]}, "second": {"300 K": [-438, -245, -87, -20], "600 K": [-529, -332, -151, -38], "900 K": [-582, -384, -195, -52]}, "third": {"300 K": [-438, -245, -87, -21], "600 K": [-529, -333, -151, -40], "900 K": [-583, -385, -197, -57]}}, "conductivity_over_relaxation_time_1e18_per_ohm_m_s": {"300 K": [0.042, 0.42, 4.1, 31], "600 K": [0.041, 0.41, 3.9, 31], "900 K": [0.039, 0.39, 3.8, 29]}, "conductivity_over_relaxation_time_by_axis_1e18_per_ohm_m_s": {"best conducting": {"300 K": [0.05, 0.5, 4.8, 38], "600 K": [0.049, 0.48, 4.7, 37], "900 K": [0.047, 0.46, 4.5, 36]}, "second": {"300 K": [0.04, 0.4, 3.8, 29], "600 K": [0.039, 0.38, 3.7, 28], "900 K": [0.037, 0.37, 3.6, 27]}, "third": {"300 K": [0.037, 0.37, 3.5, 27], "600 K": [0.035, 0.35, 3.4, 27], "900 K": [0.034, 0.34, 3.3, 26]}}, "fermi_level_above_the_conduction_band_bottom_eV": {"300 K": [-0.07, 0.0, 0.11, 0.48], "600 K": [-0.19, -0.07, 0.09, 0.47], "900 K": [-0.33, -0.15, 0.06, 0.46]}, "conductivity_mass_in_electron_masses": {"300 K": [0.66, 0.67, 0.69, 0.9], "600 K": [0.69, 0.69, 0.71, 0.92], "900 K": [0.72, 0.72, 0.74, 0.96]}, "seebeck_mass_in_electron_masses": {"300 K": [0.65, 0.65, 0.66, 0.69], "600 K": [0.66, 0.66, 0.67, 0.66], "900 K": [0.67, 0.67, 0.67, 0.62]}, "highest_power_factor_over_relaxation_time_1e10_W_per_m_K2_s": {"300 K": 3.4, "600 K": 9.1, "900 K": 16}, "doping_at_that_power_factor_per_cm3": {"300 K": 5e+19, "600 K": 1e+20, "900 K": 2e+20}, "seebeck_coefficient_at_that_power_factor_microvolt_per_K": {"300 K": -130, "600 K": -136, "900 K": -144}, "gap_of_these_bands_eV": 7.66}, "ground_state": {"method": "r²SCAN", "program": "dft", "energy_above_hull_meV_per_atom": 5, "magnetic_order": "none"}, "notes_on_the_results": {"notes": ["The bands are r²SCAN's, corrected by a fit to HSE06's own levels at 36 k-points. Near the edges the fit misses a point that is left out of it by about 2 meV, on average.", "The bands have a gap of 7.66 eV, against a gap of 6.55 eV in r²SCAN with spin–orbit coupling.", "Within 0.3 eV of their bottom, the conduction bands have minima at Γ (one valley).", "The sums count the calculated bands' states within 1.2 eV of the band edges, with BoltzTraP2's limit on the Fermi function's argument (fd._FD_XMAX) set to 60. For the second set, our script finds the mean squared velocity at each energy in bins of 0.005 meV, on up to eight randomly shifted k-meshes.", "BoltzTraP2 interpolated the bands from 472 k-points that symmetry leaves distinct, and misses further points near the edges by about 1 meV. The crystal's lattice planes lie up to 8.8 Å apart, so each k-point near a band edge was put on a line of 16 across the zone, at right angles to those planes. As a check, the sums were repeated with lines of half as many, and with a Fourier series that is smoother from one line to the next, each time with other random shifts. That changes the given tables of Seebeck coefficients and conductivities by 5% or less, with a coefficient's size taken as at least 86 μV/K and at most 500."]}, "run_times": {"this_property": ["r²SCAN+SOC single point with band energies, 3 runs (36 atoms, 30 k-points): from 25 s (bands at 6 k-points) to 95 s (bands at 52 k-points) on 16 vCPUs (Intel Xeon), summing to 3.0 min.", "Gaussian-process model of a hybrid's correction to the bands, 3 runs: 1 to 2 s each on 4 vCPUs (AMD EPYC), summing to 4 s.", "HSE06+SOC single point with band energies, 4 runs (36 atoms, 12 k-points, light settings): from 97 s (bands at 6 k-points) to 2.9 min (bands at 9 k-points) on 32 vCPUs (Intel Xeon), summing to 8.9 min.", "r²SCAN+SOC single point with band energies, 5 runs (36 atoms, 30 k-points): from 70 s to 5.3 min (both of those: bands at 81 k-points) on 16 vCPUs (Intel Xeon), summing to 14 min.", "BoltzTraP2, band interpolation and Boltzmann transport, 3 runs (36 atoms, 15 bands): from 16 s (240 irreducible k-points) to 21 s (472 irreducible k-points) on 4 vCPUs (AMD EPYC), summing to 56 s.", "BoltzTraP2, band interpolation and search for valleys (36 atoms, 15 bands, 74 irreducible k-points): 3 s on 4 vCPUs (AMD EPYC).", "Together these used 9.4 vCPU-hours."]}}